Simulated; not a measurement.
{"formula": "Hf6PtAs2", "space_group": "P-62m", "property": "optical response and colour of a metal", "method": {"name": "r²SCAN", "program": "dft", "known_error": "In our tests on 21 metals, its reflectance near 633 nm missed the measured one by 4 percentage points in the median, but by 19 to 28 in copper, TiN and AuAl₂, and in an earlier test by 38 in VN."}, "notes": ["The spectrum is that of independent particles, without local fields or spin–orbit coupling. The free electrons' damping isn't calculated, but taken as 0.1 eV. The transitions between bands are smeared by 0.1 eV, and their lifetimes, which would smooth peaks and dips, are left out.", "A reflectance is a flat surface's at normal incidence, and the colour is that of its mirror reflection in daylight. They and ε are means over polarisations. The film is free-standing and has that mean ε, and the sunlight is AM1.5G. The sphere is far smaller than the wavelength, and a value for a range is a mean over photon energy.", "The lowest plasmon is taken as the first energy at which ε₁ rises through zero with an ε₂ under 2, or under 5 if that zero is sharp. The strongest peak of energy loss can lie far higher. Over 8 eV ε₁ often grazes zero, so the plasmon can be many eV wide, and another zero could have counted. Its energy hasn't been tested against measurement."], "values": {"unscreened_plasma_energy_of_free_electrons_eV": 3.59, "least_unscreened_plasma_energy_over_polarisations_eV": 2.05, "polarisation_of_plasmon_and_onset": "along c", "lowest_plasmon_eV": 19.02, "interband_onset_eV": null, "reflectance_percent": {"450 nm": 51, "550 nm": 54, "633 nm": 58, "650 nm": 59}, "permittivity_at_633_nm": {"ε1": 0.51, "ε2": 27}, "interband_ε2": {"0.5 eV": 46, "0.75 eV": 32, "1 eV": 28, "1.25 eV": 25, "1.5 eV": 28, "2 eV": 26, "3 eV": 15, "5 eV": 11}, "colour_CIELAB": {"L*": 79, "a*": 2, "b*": 4, "C*": 4}, "sunlight_absorbed_by_an_opaque_piece_percent": 44, "daylight_through_a_10_nm_film_percent": 21, "width_of_hyperbolic_range_eV": 0.0, "absorption_of_a_small_sphere_in_water_um2_per_um3": {"400 to 700 nm": 14, "700 to 1350 nm": 4.1}, "mean_interband_ε2_from_800_to_2500_nm": 30}, "structure": {"cell": {"a": 7.495, "c": 3.598}, "sites": [["Hf", "3f", 0.4101, 0, 0], ["Hf", "3g", 0.7408, 0, 0.5], ["Pt", "1a", 0, 0, 0], ["As", "2d", "1/3", "2/3", 0.5]], "relaxed_in": "r²SCAN", "starting_structure": "a calculated one from the Alexandria database"}, "ground_state": {"method": "r²SCAN", "program": "dft", "energy_above_hull_meV_per_atom": 40, "magnetic_order": "none"}, "notes_on_the_results": {"notes": ["The free electrons' plasma energy is 3.59 eV (2.1 across c and 5.5 along c). The plasmon is given for light polarised along c, where the crystal conducts best. That polarisation's ε₁ first rises through zero at 1.26 eV, but with an ε₂ of 23 that is too damped to count as a plasmon. The lowest zero that is sharp, or has little loss, is the plasmon at 19.02 eV.", "Up to 8 eV, the mean ε₂ of the transitions between bands has local peaks of 31 at 1.7 eV and 12 at 5.2 eV. For light polarised along c, the ε₂ of the transitions between bands is already over 1 at 0.3 eV, the lowest energy that is looked at, so no onset is given. A clear window, in which it stays under 1 just above the plasmon, is looked for only where the plasmon lies under 5 eV.", "At 633 nm, by axis, ε is 3.0 + 27i across c and −4.5 + 29i along c. Depending on the polarisation, it reflects 56% across c and 62% along c, a contrast of 6 points.", "The absorption of a small sphere of it in water has no strong, clear peak between 0.5 and 5 eV, but rises to 40 μm² per μm³ by 5 eV. The sphere's plasmon needs ε₁ near −3.5 and a small ε₂.", "From 1.80 eV to 3.41 eV, ε₁ is negative for one polarisation and positive for another, and that is the widest of several such stretches. But to count as hyperbolic it has to be larger in size than ε₂ in both, and no such range is 0.05 eV wide. Within that stretch it comes nearest at 2.40 eV, where ε is 3.7 + 19i across c and −4.9 + 20i along c."]}, "run_times": {"this_property": ["r²SCAN single point with independent-particle optics (9 atoms, 432 k-points, 190 bands, k·p interpolation between the k-points): 2.1 min on 4 vCPUs (AMD EPYC)."]}}